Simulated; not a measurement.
{"formula": "RbMg4Sb2As", "space_group": "P4/mmm", "property": "effective masses", "method": {"name": "r²SCAN+rVV10 without spin–orbit coupling or phonons, as the bare bands' conductivity masses, averaged over each edge's carriers at 300 K", "program": "The DFT code and BoltzTraP2 26.3.1", "known_error": "In our tests against HSE06 with spin–orbit coupling, r²SCAN's mean masses were 8% off for the electrons of 12 semiconductors and 13% off for the holes of nine, which were mostly too light."}, "notes": ["A carrier's mass is the harmonic mean over directions.", "The distance to the next band is the least at one k-point, among the states within 0.1 eV of the edge.", "Spin–orbit coupling on its heavy atoms can change the masses markedly.", "Coordinates of k are in the reciprocal axes of the conventional cell.", "The remaining notes are on the crystal's structure and ground state.", "Without spin–orbit coupling, a narrow gap in r²SCAN+rVV10 of a compound of Sb, Te, Hg or Tl can be too wide as well as too narrow."], "structure": {"cell": {"a": 4.601, "c": 10.868}, "sites": [["Rb", "1a", 0, 0, 0], ["Mg", "4i", 0, 0.5, 0.3466], ["Sb", "2h", 0.5, 0.5, 0.2021], ["As", "1b", 0, 0, 0.5]], "relaxed_in": "r²SCAN+rVV10", "starting_structure": "a calculated one from the Open Quantum Materials Database"}, "values": {"electron_mass_mₑ": 0.31, "electron_masses_by_direction_mₑ": {"in the ab plane": 0.38, "along c": 0.22}, "electron_density_of_states_mass_mₑ": 0.3, "effective_density_of_conduction_states_at_300_K_per_cm3": 4.2e+18, "conduction_bottom_at": "Γ", "distance_to_the_next_conduction_band_eV": 0.31, "hole_mass_mₑ": 0.6, "hole_masses_by_direction_mₑ": {"in the ab plane": 0.8, "along c": 0.39}, "hole_density_of_states_mass_mₑ": 1.6, "effective_density_of_valence_states_at_300_K_per_cm3": 5e+19, "valence_top_at": "near k = (0.09, 0.09, 0)", "distance_to_the_next_valence_band_eV": 0.03}, "ground_state": {"method": "r²SCAN+rVV10", "program": "dft", "energy_above_hull_meV_per_atom": 31, "magnetic_order": "none"}, "run_times": {"this_property": ["r²SCAN+rVV10 single point with band energies, 2 runs (8 atoms, 75 k-points): 7 s (bands at 1 k-point) and 13 s (bands at 40 k-points) on 4 vCPUs (Intel Xeon).", "r²SCAN+rVV10 single point with band energies, 5 runs (8 atoms, 75 k-points): from 6 s (bands at 239 k-points) to 13 s (bands at 320 k-points) on 16 vCPUs (Intel Xeon), summing to 46 s.", "BoltzTraP2, band interpolation and Boltzmann transport (8 atoms, 5 bands, 667 irreducible k-points): 19 s on 4 vCPUs (Intel Xeon).", "Together these used 15 vCPU-minutes."]}}